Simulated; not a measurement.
{"formula": "ScIn2F5", "space_group": "C2/c", "property": "spin–orbit splittings at the band edges", "method": {"name": "r²SCAN with spin–orbit coupling", "program": "dft", "known_error": "In our tests on 11 semiconductors with no atom heavier than tellurium, r²SCAN's split-off energies were typically 5% under the measured ones (in Carrier and Wei, arXiv:cond-mat/0403409), while its gaps are usually too narrow, and its spin splittings have had only one test against measurement (Sakano et al., arXiv:1205.3005)."}, "notes": ["The bands, and so the gap, were made self-consistent with spin–orbit coupling, with no atom moved.", "The crystal has an inversion, which with time reversal keeps every level twofold, so no band's spins are split.", "Coordinates of k are in the reciprocal axes of the conventional cell.", "The remaining notes are on the crystal's structure and ground state.", "The gap of a halide in r²SCAN is typically 25 to 35% too narrow, by our tests."], "values": {"r²SCAN_gap_without_the_coupling_eV": 2.3, "r²SCAN_gap_with_the_coupling_eV": 2.28, "valence_top_at": "Γ", "conduction_bottom_at": "near k = (1, 0.24, −0.01)", "valence_spin_splitting_meV": 0, "valence_spin_splitting_coefficient_α_eV_Å": 0, "conduction_spin_splitting_meV": 0, "conduction_spin_splitting_coefficient_α_eV_Å": 0}, "structure": {"cell": {"a": 14.3, "b": 5.981, "c": 8.263, "beta": 124.32}, "sites": [["Sc", "4a", 0, 0, 0], ["In", "8f", 0.1914, 0.4986, 0.3573], ["F", "4e", 0, 0.0135, 0.25], ["F", "8f", 0.0907, 0.2813, 0.0781], ["F", "8f", 0.1464, 0.1755, 0.6461]], "relaxed_in": "r²SCAN", "starting_structure": "a calculated one from the Alexandria database"}, "ground_state": {"method": "r²SCAN", "program": "dft", "energy_above_hull_meV_per_atom": 55, "magnetic_order": "none"}, "notes_on_the_results": {"notes": ["Without the coupling, neither edge is a threefold level that lies clear of the other bands, so no split-off energy is given."]}, "run_times": {"this_property": ["r²SCAN+SOC single point with band energies (16 atoms, 36 k-points, with a search for the band edges over many further k-points): 16 s on 16 vCPUs (AMD EPYC)."]}}